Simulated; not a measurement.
{"formula": "Cu2C3S3", "space_group": "P-1", "property": "plasma frequency and Fermi velocity", "method": {"name": "r²SCAN", "program": "The DFT code and BoltzTraP2 26.3.1", "known_error": "In our tests on 28 metals, its plasma frequencies missed the measured ones by 13% in the median and were mostly too high, most of all in the magnets Fe and FeSn, at 1.7 and 2.6 times the measured."}, "notes": ["BoltzTraP2 interpolated the bands from 1189 irreducible k-points. The sums over the Fermi surface are at 300 K, without spin–orbit coupling. The plasma frequency is Drude's, unscreened. All electrons are taken to have one mean free path λ, which isn't calculated. Correlations that make electrons heavier are left out.", "The remaining notes are on the crystal's structure and ground state.", "r²SCAN puts Cu's and Ag's filled d levels too high, so such a compound's gap is typically 0.6 to 1.1 eV too narrow, and can close."], "structure": {"cell": {"a": 3.879, "b": 8.238, "c": 8.32, "alpha": 63.41, "beta": 83.71, "gamma": 83.51}, "sites": [["Cu", "1a", 0, 0, 0], ["Cu", "1f", 0.5, 0, 0.5], ["Cu", "2i", 0.2029, 0.6294, 0.476], ["C", "2i", 0.3063, 0.5927, 0.0901], ["C", "2i", 0.3807, 0.6832, 0.9039], ["C", "2i", 0.4291, 0.4109, 0.1848], ["S", "2i", 0.0438, 0.7063, 0.1982], ["S", "2i", 0.2357, 0.9118, 0.7845], ["S", "2i", 0.3566, 0.2993, 0.4208]], "relaxed_in": "r²SCAN", "starting_structure": "a calculated one from the Open Quantum Materials Database"}, "values": {"plasma_frequency_eV": 1.72, "rms_fermi_velocity_1e5_m_per_s": 3.61, "resistivity_times_mean_free_path_1e-16_ohm_m2": 64.6, "lowest_plasma_frequency_eV": 1.01, "highest_plasma_frequency_eV": 2.32, "resistivity_times_mean_free_path_along_best_axis_1e-16_ohm_m2": 39.5, "resistivity_times_mean_free_path_along_worst_axis_1e-16_ohm_m2": 135}, "ground_state": {"method": "r²SCAN", "program": "dft", "energy_above_hull_meV_per_atom": 176, "magnetic_order": "none"}, "notes_on_the_results": {"notes": ["The plasma frequency is 2.32 eV at 37° from c, 1.57 at 21° from the normal to the ac plane and 1.01 at 26° from a, with a root mean square of 1.72.", "The resistivity times λ is 39.5 × 10⁻¹⁶ Ω m² at 36° from c, 73.1 at 22° from the normal to the ac plane and 135 at 28° from a, with a harmonic mean of 64.6."]}, "run_times": {"this_property": ["r²SCAN single point with band energies, 5 runs (16 atoms, 200 k-points): from 25 s (bands at 320 k-points) to 80 s (bands at 1,189 k-points) on 16 vCPUs, summing to 3.5 min.", "BoltzTraP2, band interpolation and Boltzmann transport, 3 runs (16 atoms, 4 bands): from 3 s (182 irreducible k-points) to 7 s (1,189 irreducible k-points) on 4 vCPUs (AMD EPYC), summing to 13 s.", "Together these used 58 vCPU-minutes."]}}